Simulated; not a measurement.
{"formula": "La3ZnSn3", "space_group": "C2/m", "property": "Bader charges", "method": {"name": "r²SCAN, with Bader's analysis of the density", "program": "our DFT code", "known_error": "In our tests on over 100 crystals, our DFT code's and VASP's mean charges of an element differed by 0.01 e in the median, and by about 0.3 e at most, in perchlorates, where our DFT code's match a calculation with all the electrons."}, "notes": ["Sites are numbered by element in the order of the structure's list, and are given only where an element's atoms differ by 0.05 e or more.", "A Bader charge is not an oxidation state: in a salt it's usually smaller, and in an alloy it also counts how the atoms share the space.", "Our own script averages the atoms' charges, and gives any maximum of the density on a bond between two like atoms of a non-metal or metalloid to those atoms.", "Electrons between the atoms, as in an electride, count as an atom's unless the density has a maximum there.", "The values leave out spin–orbit coupling."], "caution": "The crystal's structure or ground state is in some doubt; see the notes after the results.", "values": {"mean_charges_e": {"La": 1.31, "Zn": -0.3, "Sn": -1.2}, "charges_of_unlike_sites_e": {"La1": 1.33, "La2": 1.31, "La3": 1.28, "Sn1": -0.95, "Sn2": -1.34, "Sn3": -1.32}, "mean_basin_volumes_Å3": {"La": 26.3, "Zn": 20.2, "Sn": 35.4}}, "structure": {"cell": {"a": 11.995, "b": 4.675, "c": 15.487, "beta": 108.88}, "sites": [["La", "4i", 0.0254, 0, 0.3851], ["La", "4i", 0.0998, 0, 0.9191], ["La", "4i", 0.2411, 0, 0.2303], ["Zn", "4i", 0.2751, 0, 0.6101], ["Sn", "4i", 0.3475, 0, 0.4519], ["Sn", "4i", 0.3772, 0, 0.9239], ["Sn", "4i", 0.4741, 0, 0.7662]], "relaxed_in": "r²SCAN", "starting_structure": "a calculated one from the Alexandria database"}, "ground_state": {"method": "r²SCAN", "program": "our DFT code", "energy_above_hull_meV_per_atom": 48, "magnetic_order": "ferromagnetic", "kind_of_order_is_decided_in_this_method": false}, "notes_on_the_results": {"notes": ["The remaining notes are on the crystal's structure and ground state.", "The magnetic order is undecided, since a rougher run with opposed spins, which are slight within the atomic spheres, ended near or below parallel spins and wasn't followed up. DFT often gives a metal weak moments that the real one lacks, so this one's may not be real."]}, "run_times": {"this_property": ["Our DFT code, r²SCAN single point with Bader charges (14 atoms, 288 k-points, spin-polarised): 1.9 min on 16 vCPUs (AMD EPYC)."]}}